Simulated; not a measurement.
{"material": "YPd₃ on O-terminated diamond(110)", "family": "contacts to diamond", "design": {"semiconductor": "diamond", "face": "(110)", "contact": "YPd3", "termination": "O"}, "name": "YPd₃ on O-terminated diamond(110)", "semiconductor": "diamond", "semiconductor_face": "(110)", "contact": "YPd3", "contact_structure": "relaxed from COD 1522384", "contact_space_group": "Pm-3m", "spin": "none, so any magnetic order is left out", "terminating_element": "O", "segregated_element": null, "method": "Periodic cells of alternating semiconductor and contact, each with two interfaces and its own orientation of the contact, which takes the strain. The learned potential PET-MAD chose each cell's endings and arrangement. Our DFT code then relaxed all but the semiconductor's middle in r²SCAN (PAW, 480 eV). A barrier joins r²SCAN's Fermi level to the bulk's HSE06 band edges through the electrostatic potential in that middle, with spin–orbit coupling in the valence edge. It and the interface energy are means of the cell's two interfaces. The interface energy is against the bulk semiconductor and the strained contact, whose strain energy is the learned potential's, at the chemical potentials given, which are in the middle of any range that is left free, and against the pure element for any added atoms. That with no reservoir has each cell at the potentials that favour it least, of those that the two crystals allow. A relaxation has settled once its forces are under 0.12 eV/Å and the next step promises under 0.03 eV, or once they are under 0.35 eV/Å and two steps have gained under 0.03 eV.", "check_against_measurements": {"summary": "This method failed its comparison with measurements on such contacts. Against published hole barriers of 38 contacts on bare or terminated diamond, it was 0.62 eV off (root mean square), and 0.31 eV too high on average. The difference between two contacts or terminations was 0.66 eV off, which ties with the 0.67 eV of predicting none. Compounds and interface energies are unchecked. That comparison came before terminated faces were made to keep their order, and a rerun of most of those cases was no better. The calculated gap is 5.30 eV, against a measured 5.47 (as quoted by Baumann and Nemanich, Journal of Applied Physics 83, 2072, 1998). So these values are this method's, and aren't known to be a real contact's.", "properties": {}}, "notes": ["with one cell, the barrier is that of the arrangement found, and another search could give a different one", "the interface energy includes the added atoms' binding, against their own gas or crystal, so it can be negative", "every interface is clean and at 0 K; the search lets the outer 3 to 4 Å of each crystal mix, which for a reactive metal can take up most or all of the contact, as that may be only 11 Å thick", "the search is short and can miss the lowest arrangement, and the barriers have no image lowering or band bending", "the k-mesh is shifted to leave out the zone's centre, so states at a band's very edge aren't sampled; a negative barrier means that the Fermi level lies in the band, and its size is rough", "VASP supplied the band edges' small steps from the k-mesh to the true extrema, and the spin–orbit shift", "each face has one terminating atom for each of its outer atoms, and the search favoured arrangements that keep that layer on it under the contact"], "electron_barrier_eV": 3.02, "hole_barrier_eV": 2.28, "hse06_band_gap_eV": 5.3, "interface_energy_J_per_m2": -0.41, "interface_energy_with_no_reservoir_J_per_m2": 0.31, "values_are": "means over the cells", "cells_without_a_result": 0, "barrier_standard_error_eV": 0.52, "barrier_standard_error_is": "from the 0.52 eV by which such a contact's cells usually scatter", "chemical_potentials_against_the_elements_eV": {"C": 0.0, "Y": -1.81, "Pd": -0.6}, "cells": [{"contact_face": "(100)", "contact_strains_percent": [6.5, 0.4], "area_angstrom2": 53.8, "formula": "C168O24Pd28Y12", "electron_barrier_eV": 3.02, "hole_barrier_eV": 2.28, "interface_energy_J_per_m2": -0.41, "rough_electron_barriers_at_the_semiconductors_upper_and_lower_faces_from_the_field_in_its_middle_eV": [3.38, 2.66], "k_mesh": [6, 2, 1], "largest_force_eV_per_angstrom": 0.247, "relaxation_settled": true, "thickest_mixed_layer_angstrom": 0.0, "contact_atoms": 40, "contact_atoms_over_3.6_angstrom_from_the_semiconductors": 31, "structure_from_the_learned_potential": {"lattice_angstrom": [[2.518, 3.561, 0.0], [-10.071, 7.121, 0.0], [4.48, -3.928, 34.454]], "species": ["Pd", "Pd", "Pd", "Pd", "Pd", "Pd", "Pd", "Y", "Y", "Y", "O", "O", "O", "O", "O", "O", "O", "O", "O", "O", "O", "O", "C", "C", "C", "C", "C", "C", "C", "C", "C", "C", "C", "C", "C", "C", "C", "C", "C", "C", "C", "C", "C", "C", "C", "C", "C", "C", "C", "C", "C", "C", "C", "C", "C", "C", "C", "C", "C", "C", "C", "C", "C", "C", "C", "C", "C", "C", "C", "C", "C", "C", "C", "C", "C", "C", "C", "C", "C", "C", "C", "C", "C", "C", "C", "C", "C", "C", "C", "C", "C", "C", "C", "C", "C", "C", "C", "C", "C", "C", "C", "C", "C", "C", "C", "C", "C", "C", "C", "C", "C", "C", "C", "C", "C", "C", "C", "C", "C", "C", "C", "C", "C", "C", "C", "C", "C", "C", "C", "C", "C", "C", "C", "C", "C", "C", "C", "C", "C", "C", "C", "C", "C", "C", "C", "C", "C", "C", "C", "C", "C", "C", "C", "C", "C", "C", "C", "C", "C", "C", "C", "C", "C", "C", "C", "C", "C", "C", "C", "C", "C", "C", "C", "C", "C", "C", "C", "C", "C", "C", "C", "C", "C", "C", "C", "C", "C", "C", "C", "C", "O", "O", "O", "O", "O", "O", "O", "O", "O", "O", "O", "O", "Y", "Y", "Y", "Pd", "Pd", "Pd", "Pd", "Pd", "Pd", "Pd", "Pd", "Pd", "Y", "Pd", "Y", "Pd", "Y", "Pd", "Pd", "Pd", "Pd", "Pd", "Pd", "Pd", "Y", "Pd", "Y", "Pd", "Y", "Pd"], "cartesian_positions_angstrom": [[-4.058, 5.541, -12.06], [-7.414, 7.804, -12.055], [2.038, 3.847, -12.022], [-0.804, 3.242, -12.028], [-4.36, 8.409, -12.008], [-3.66, 2.652, -11.984], [-6.239, 9.611, -10.472], [0.893, 1.94, -10.096], [-2.382, 4.646, -9.879], [-5.637, 6.584, -9.806], [-3.934, 5.612, -8.598], [0.042, 2.784, -8.403], [-6.222, 5.202, -8.315], [-4.753, 3.405, -8.106], [-3.317, 3.49, -8.089], [-1.455, 4.613, -8.043], [-8.612, 8.033, -8.046], [-7.563, 7.047, -8.046], [1.88, 3.864, -7.748], [-6.826, 9.296, -7.758], [-1.966, 1.966, -7.704], [-5.4, 7.569, -7.686], [-3.875, 5.733, -7.223], [0.059, 2.458, -7.058], [-2.856, 2.709, -7.038], [-0.997, 1.421, -6.981], [-7.752, 9.942, -6.966], [-6.207, 5.522, -6.971], [-5.917, 8.677, -6.963], [-2.57, 6.306, -6.907], [-1.46, 5.295, -6.886], [-8.758, 8.843, -6.851], [-7.46, 6.263, -6.825], [-5.082, 6.473, -6.811], [-0.027, 3.508, -5.755], [-2.584, 3.548, -5.727], [-1.313, 4.395, -5.699], [-3.811, 4.48, -5.715], [-5.047, 3.618, -5.677], [-6.262, 4.505, -5.662], [1.251, 4.383, -5.638], [-8.788, 7.983, -5.624], [-7.53, 10.637, -5.608], [-7.521, 7.135, -5.612], [-6.265, 8.038, -5.598], [-5.006, 7.182, -5.544], [-2.544, 2.653, -4.44], [-0.022, 2.655, -4.437], [-1.28, 1.762, -4.421], [-3.777, 5.351, -4.431], [-2.518, 6.232, -4.416], [-1.273, 5.313, -4.422], [-6.278, 5.37, -4.4], [-8.818, 8.897, -4.396], [-7.544, 9.774, -4.377], [-6.283, 8.918, -4.378], [-5.017, 6.248, -4.366], [-7.539, 6.242, -4.375], [-7.553, 7.121, -3.147], [-6.294, 8.011, -3.147], [-2.518, 7.121, -3.147], [-3.777, 4.451, -3.147], [-5.036, 7.121, -3.147], [-3.777, 8.011, -3.147], [-2.518, 3.561, -3.147], [-1.259, 4.451, -3.147], [-7.553, 10.682, -3.147], [-8.812, 8.011, -3.147], [0.0, 3.561, -3.147], [-1.259, 0.89, -3.147], [-6.294, 8.902, -1.888], [-7.553, 6.231, -1.888], [-3.777, 5.341, -1.888], [-2.518, 6.231, -1.888], [-6.294, 5.341, -1.888], [-5.036, 6.231, -1.888], [-1.259, 5.341, -1.888], [-2.518, 2.67, -1.888], [-8.812, 8.902, -1.888], [-7.553, 9.792, -1.888], [-1.259, 1.78, -1.888], [0.0, 2.67, -1.888], [-7.553, 7.121, -0.629], [-6.294, 8.011, -0.629], [-2.518, 7.121, -0.629], [-3.777, 4.451, -0.629], [-5.036, 7.121, -0.629], [-3.777, 8.011, -0.629], [-2.518, 3.561, -0.629], [-1.259, 4.451, -0.629], [-7.553, 10.682, -0.629], [-8.812, 8.011, -0.629], [0.0, 3.561, -0.629], [1.259, 4.451, -0.629], [-6.294, 8.902, 0.629], [-7.553, 6.231, 0.629], [-3.777, 5.341, 0.629], [-2.518, 6.231, 0.629], [-6.294, 5.341, 0.629], [-5.036, 6.231, 0.629], [-1.259, 5.341, 0.629], [-2.518, 2.67, 0.629], [-8.812, 8.902, 0.629], [-7.553, 9.792, 0.629], [-1.259, 1.78, 0.629], [0.0, 2.67, 0.629], [-7.553, 7.121, 1.888], [-6.294, 8.011, 1.888], [-2.518, 7.121, 1.888], [-3.777, 4.451, 1.888], [-5.036, 7.121, 1.888], [-3.777, 8.011, 1.888], [-2.518, 3.561, 1.888], [-1.259, 4.451, 1.888], [-7.553, 10.682, 1.888], [-8.812, 8.011, 1.888], [0.0, 3.561, 1.888], [1.259, 4.451, 1.888], [-6.294, 8.902, 3.147], [-7.553, 6.231, 3.147], [-3.777, 5.341, 3.147], [-2.518, 6.231, 3.147], [-6.294, 5.341, 3.147], [-5.036, 6.231, 3.147], [-1.259, 5.341, 3.147], [-2.518, 2.67, 3.147], [-8.812, 8.902, 3.147], [-7.553, 9.792, 3.147], [-1.259, 1.78, 3.147], [0.0, 2.67, 3.147], [-0.005, 3.561, 4.395], [-1.262, 0.888, 4.392], [-8.81, 8.005, 4.392], [-2.519, 3.564, 4.399], [0.0, -0.003, 4.403], [-1.262, 4.458, 4.407], [-7.554, 7.108, 4.406], [-3.778, 4.457, 4.404], [-3.776, 8.012, 4.41], [-5.036, 7.12, 4.412], [-6.298, 8.003, 4.412], [-5.036, 3.565, 4.418], [-0.005, 2.666, 5.635], [-1.261, 1.782, 5.634], [1.26, 1.775, 5.636], [-2.523, 2.675, 5.647], [-7.556, 6.213, 5.667], [-7.552, 9.781, 5.666], [-1.262, 5.35, 5.677], [-5.038, 6.232, 5.674], [-6.29, 5.336, 5.672], [-3.774, 5.35, 5.671], [-6.303, 8.894, 5.678], [-2.512, 6.238, 5.691], [-0.004, 3.567, 6.875], [1.261, 4.443, 6.875], [-8.812, 8.01, 6.881], [-2.515, 3.568, 6.889], [-7.569, 7.1, 6.909], [-3.757, 4.479, 6.927], [0.003, 0.003, 6.926], [-1.259, 4.452, 6.939], [-5.045, 7.134, 6.94], [-3.775, 8.003, 6.945], [-6.321, 8.001, 6.962], [-5.011, 3.583, 6.973], [0.007, 2.656, 8.086], [-1.264, 1.788, 8.091], [1.252, 1.805, 8.095], [-2.511, 2.647, 8.102], [-7.605, 6.203, 8.169], [-6.298, 5.338, 8.171], [-5.043, 6.246, 8.171], [-3.734, 5.382, 8.192], [-7.571, 9.808, 8.226], [-1.243, 5.332, 8.246], [-6.344, 8.886, 8.271], [-2.473, 6.258, 8.286], [-8.871, 8.088, 9.3], [-2.458, 3.498, 9.301], [1.185, 4.497, 9.319], [0.076, 3.502, 9.311], [-7.712, 7.092, 9.382], [-3.616, 4.473, 9.4], [-5.351, 6.908, 9.527], [-5.99, 4.672, 9.526], [-1.207, 4.248, 9.566], [-6.474, 7.893, 9.576], [-0.044, 0.214, 9.601], [-4.858, 3.689, 9.606], [-4.412, 7.568, 10.238], [-5.672, 5.79, 10.335], [-8.634, 8.941, 10.384], [-2.706, 2.67, 10.387], [-7.915, 6.341, 10.446], [-3.358, 5.217, 10.456], [-1.617, 1.704, 10.487], [0.331, 2.742, 10.515], [-1.211, 4.39, 10.961], [-6.564, 8.174, 10.966], [0.017, 0.09, 10.998], [-4.845, 3.49, 11.047], [-8.169, 7.453, 12.231], [-4.42, 5.251, 12.242], [-1.21, 2.83, 12.41], [-5.104, 8.113, 12.731], [-1.584, 5.812, 12.803], [1.547, 3.37, 12.979], [-6.327, 6.318, 14.476], [-3.347, 7.014, 14.524], [-2.935, 4.036, 14.565], [-6.735, 9.263, 14.594], [0.361, 1.587, 14.634], [-0.079, 4.621, 14.667], [-4.64, 5.206, 16.476], [-5.03, 8.12, 16.5], [-1.31, 2.821, 16.546], [-1.735, 5.815, 16.553], [-7.969, 7.502, 16.476], [1.643, 3.376, 16.514], [-6.311, 6.357, 18.486], [-3.388, 6.961, 18.523], [-2.988, 4.003, 18.524], [-0.043, 4.588, 18.5], [0.399, 1.596, 18.455], [-6.728, 9.318, 18.448], [-4.66, 5.172, 20.476], [-5.098, 8.175, 20.457], [-1.266, 2.78, 20.446], [-1.72, 5.742, 20.536], [-7.993, 7.571, 20.433], [1.683, 3.378, 20.424]]}, "structure_relaxed_in_r2scan": {"lattice_angstrom": [[2.518, 3.561, 0.0], [-10.071, 7.121, 0.0], [4.451, -3.935, 34.422]], "species": ["Pd", "Pd", "Pd", "Pd", "Pd", "Pd", "Pd", "Y", "Y", "Y", "O", "O", "O", "O", "O", "O", "O", "O", "O", "O", "O", "O", "C", "C", "C", "C", "C", "C", "C", "C", "C", "C", "C", "C", "C", "C", "C", "C", "C", "C", "C", "C", "C", "C", "C", "C", "C", "C", "C", "C", "C", "C", "C", "C", "C", "C", "C", "C", "C", "C", "C", "C", "C", "C", "C", "C", "C", "C", "C", "C", "C", "C", "C", "C", "C", "C", "C", "C", "C", "C", "C", "C", "C", "C", "C", "C", "C", "C", "C", "C", "C", "C", "C", "C", "C", "C", "C", "C", "C", "C", "C", "C", "C", "C", "C", "C", "C", "C", "C", "C", "C", "C", "C", "C", "C", "C", "C", "C", "C", "C", "C", "C", "C", "C", "C", "C", "C", "C", "C", "C", "C", "C", "C", "C", "C", "C", "C", "C", "C", "C", "C", "C", "C", "C", "C", "C", "C", "C", "C", "C", "C", "C", "C", "C", "C", "C", "C", "C", "C", "C", "C", "C", "C", "C", "C", "C", "C", "C", "C", "C", "C", "C", "C", "C", "C", "C", "C", "C", "C", "C", "C", "C", "C", "C", "C", "C", "C", "C", "C", "C", "O", "O", "O", "O", "O", "O", "O", "O", "O", "O", "O", "O", "Y", "Y", "Y", "Pd", "Pd", "Pd", "Pd", "Pd", "Pd", "Pd", "Pd", "Pd", "Y", "Pd", "Y", "Pd", "Y", "Pd", "Pd", "Pd", "Pd", "Pd", "Pd", "Pd", "Y", "Pd", "Y", "Pd", "Y", "Pd"], "cartesian_positions_angstrom": [[-4.015, 5.525, -12.051], [-7.355, 7.802, -12.074], [1.994, 3.911, -11.995], [-0.799, 3.247, -12.028], [-4.262, 8.366, -11.968], [-3.626, 2.653, -11.975], [-6.212, 9.64, -10.584], [0.924, 1.963, -10.129], [-2.338, 4.638, -9.893], [-5.612, 6.582, -9.845], [-3.919, 5.628, -8.62], [0.048, 2.757, -8.42], [-6.244, 5.231, -8.338], [-4.753, 3.459, -8.071], [-3.333, 3.49, -8.096], [-1.455, 4.602, -8.037], [-8.63, 8.022, -8.039], [-7.561, 7.071, -8.034], [1.863, 3.862, -7.758], [-6.821, 9.308, -7.772], [-1.966, 1.966, -7.724], [-5.394, 7.573, -7.693], [-3.871, 5.742, -7.26], [0.053, 2.454, -7.08], [-2.852, 2.707, -7.048], [-1.0, 1.425, -6.994], [-7.749, 9.948, -6.972], [-6.21, 5.529, -6.995], [-5.924, 8.677, -6.968], [-2.567, 6.305, -6.91], [-1.46, 5.294, -6.899], [-8.759, 8.849, -6.858], [-7.468, 6.264, -6.837], [-5.081, 6.463, -6.826], [-0.026, 3.513, -5.754], [-2.574, 3.545, -5.731], [-1.306, 4.408, -5.7], [-3.812, 4.476, -5.711], [-5.052, 3.612, -5.673], [-6.265, 4.509, -5.674], [1.25, 4.391, -5.651], [-8.786, 7.993, -5.625], [-7.525, 10.647, -5.617], [-7.53, 7.134, -5.619], [-6.267, 8.028, -5.608], [-4.999, 7.174, -5.556], [-2.544, 2.651, -4.437], [-0.016, 2.655, -4.443], [-1.276, 1.765, -4.429], [-3.775, 5.352, -4.429], [-2.522, 6.238, -4.414], [-1.278, 5.32, -4.423], [-6.274, 5.364, -4.404], [-8.813, 8.897, -4.397], [-7.545, 9.779, -4.387], [-6.285, 8.918, -4.386], [-5.018, 6.245, -4.374], [-7.536, 6.239, -4.384], [-7.553, 7.121, -3.147], [-6.294, 8.011, -3.147], [-2.518, 7.121, -3.147], [-3.777, 4.451, -3.147], [-5.036, 7.121, -3.147], [-3.777, 8.011, -3.147], [-2.518, 3.561, -3.147], [-1.259, 4.451, -3.147], [-7.553, 10.682, -3.147], [-8.812, 8.011, -3.147], [0.0, 3.561, -3.147], [-1.259, 0.89, -3.147], [-6.294, 8.902, -1.888], [-7.553, 6.231, -1.888], [-3.777, 5.341, -1.888], [-2.518, 6.231, -1.888], [-6.294, 5.341, -1.888], [-5.036, 6.231, -1.888], [-1.259, 5.341, -1.888], [-2.518, 2.67, -1.888], [-8.812, 8.902, -1.888], [-7.553, 9.792, -1.888], [-1.259, 1.78, -1.888], [0.0, 2.67, -1.888], [-7.553, 7.121, -0.629], [-6.294, 8.011, -0.629], [-2.518, 7.121, -0.629], [-3.777, 4.451, -0.629], [-5.036, 7.121, -0.629], [-3.777, 8.011, -0.629], [-2.518, 3.561, -0.629], [-1.259, 4.451, -0.629], [-7.553, 10.682, -0.629], [-8.812, 8.011, -0.629], [0.0, 3.561, -0.629], [1.259, 4.451, -0.629], [-6.294, 8.902, 0.629], [-7.553, 6.231, 0.629], [-3.777, 5.341, 0.629], [-2.518, 6.231, 0.629], [-6.294, 5.341, 0.629], [-5.036, 6.231, 0.629], [-1.259, 5.341, 0.629], [-2.518, 2.67, 0.629], [-8.812, 8.902, 0.629], [-7.553, 9.792, 0.629], [-1.259, 1.78, 0.629], [0.0, 2.67, 0.629], [-7.553, 7.121, 1.888], [-6.294, 8.011, 1.888], [-2.518, 7.121, 1.888], [-3.777, 4.451, 1.888], [-5.036, 7.121, 1.888], [-3.777, 8.011, 1.888], [-2.518, 3.561, 1.888], [-1.259, 4.451, 1.888], [-7.553, 10.682, 1.888], [-8.812, 8.011, 1.888], [0.0, 3.561, 1.888], [1.259, 4.451, 1.888], [-6.294, 8.902, 3.147], [-7.553, 6.231, 3.147], [-3.777, 5.341, 3.147], [-2.518, 6.231, 3.147], [-6.294, 5.341, 3.147], [-5.036, 6.231, 3.147], [-1.259, 5.341, 3.147], [-2.518, 2.67, 3.147], [-8.812, 8.902, 3.147], [-7.553, 9.792, 3.147], [-1.259, 1.78, 3.147], [0.0, 2.67, 3.147], [-0.004, 3.562, 4.396], [-1.26, 0.888, 4.395], [-8.81, 8.008, 4.396], [-2.52, 3.565, 4.398], [0.002, -0.002, 4.406], [-1.262, 4.455, 4.409], [-7.553, 7.114, 4.403], [-3.776, 4.458, 4.408], [-3.774, 8.01, 4.415], [-5.036, 7.12, 4.415], [-6.296, 8.006, 4.416], [-5.032, 3.565, 4.419], [-0.004, 2.672, 5.641], [-1.259, 1.779, 5.64], [1.259, 1.775, 5.643], [-2.519, 2.678, 5.646], [-7.557, 6.221, 5.664], [-7.552, 9.784, 5.672], [-1.261, 5.35, 5.678], [-5.036, 6.235, 5.681], [-6.293, 5.337, 5.678], [-3.771, 5.352, 5.671], [-6.301, 8.891, 5.687], [-2.511, 6.242, 5.693], [-0.004, 3.567, 6.888], [1.26, 4.444, 6.886], [-8.811, 8.008, 6.887], [-2.52, 3.564, 6.894], [-7.572, 7.095, 6.914], [-3.757, 4.478, 6.926], [0.002, 0.001, 6.937], [-1.263, 4.45, 6.943], [-5.04, 7.128, 6.953], [-3.775, 8.004, 6.952], [-6.32, 7.994, 6.972], [-5.01, 3.58, 6.98], [0.005, 2.656, 8.097], [-1.262, 1.788, 8.1], [1.249, 1.803, 8.098], [-2.507, 2.648, 8.108], [-7.606, 6.2, 8.172], [-6.301, 5.338, 8.181], [-5.034, 6.236, 8.185], [-3.725, 5.376, 8.188], [-7.57, 9.801, 8.24], [-1.242, 5.332, 8.253], [-6.341, 8.882, 8.28], [-2.472, 6.256, 8.294], [-8.874, 8.086, 9.305], [-2.458, 3.496, 9.316], [1.182, 4.5, 9.336], [0.078, 3.496, 9.332], [-7.717, 7.097, 9.379], [-3.608, 4.48, 9.406], [-5.347, 6.907, 9.53], [-5.999, 4.676, 9.533], [-1.205, 4.242, 9.58], [-6.475, 7.881, 9.576], [-0.046, 0.22, 9.612], [-4.86, 3.708, 9.598], [-4.414, 7.565, 10.251], [-5.678, 5.791, 10.335], [-8.618, 8.939, 10.377], [-2.708, 2.66, 10.394], [-7.915, 6.336, 10.435], [-3.363, 5.237, 10.456], [-1.612, 1.704, 10.501], [0.334, 2.734, 10.521], [-1.212, 4.375, 10.977], [-6.568, 8.152, 10.971], [0.015, 0.083, 11.004], [-4.828, 3.521, 11.03], [-8.164, 7.417, 12.206], [-4.441, 5.279, 12.235], [-1.21, 2.833, 12.451], [-5.11, 8.125, 12.696], [-1.624, 5.793, 12.686], [1.573, 3.361, 12.963], [-6.305, 6.311, 14.47], [-3.327, 7.012, 14.489], [-2.954, 4.014, 14.519], [-6.716, 9.245, 14.589], [0.359, 1.601, 14.618], [-0.106, 4.633, 14.604], [-4.627, 5.187, 16.492], [-5.01, 8.098, 16.472], [-1.327, 2.828, 16.536], [-1.738, 5.801, 16.51], [-7.964, 7.494, 16.466], [1.631, 3.39, 16.433], [-6.301, 6.347, 18.466], [-3.363, 6.936, 18.534], [-2.983, 3.99, 18.539], [-0.052, 4.592, 18.494], [0.395, 1.599, 18.415], [-6.742, 9.323, 18.403], [-4.667, 5.175, 20.442], [-5.116, 8.182, 20.435], [-1.245, 2.762, 20.398], [-1.714, 5.729, 20.634], [-7.995, 7.565, 20.349], [1.693, 3.364, 20.417]]}}], "notes_on_the_results": {"notes": ["the search could add or remove atoms at the chemical potentials given, as if from a reservoir, and the interface energy includes what that gained; had the two crystals been their only source, with pure elements left over, the same cells would give 0.31 J/m², or less if those elements reacted in turn"]}, "run_times": ["structure search with the learned potential PET-MAD, 2 runs (100 to 232 atoms): 926 to 1,402 s each on 16 vCPUs (AMD EPYC).", "r²SCAN relaxation in our DFT code (232 atoms): 1,123 s on 16 vCPUs (Intel Xeon).", "r²SCAN single point in our DFT code (232 atoms): 734 s on 16 vCPUs (Intel Xeon)."]}